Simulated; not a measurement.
{"formula": "Rb6Si2O7", "space_group": "P2_1/c", "property": "Seebeck coefficient against doping and temperature", "of": {"carriers": "electrons"}, "method": {"name": "Boltzmann equation at a constant relaxation time, on HSE06's bands with spin–orbit coupling, as our own script fitted them to its levels and r²SCAN's", "program": "The DFT code and BoltzTraP2 26.3.1", "known_error": "In our only tests with gaps over 1 eV in r²SCAN, on three oxides and TiCoSb, whose gaps reach 2.2 eV, it fell short of all 14 measured coefficients, typically by a third. Our checks add no k-points between the lines that a note describes, so a value can occasionally be off by several times what they show, above all where many bands cross near an edge, as in a supercell."}, "notes": ["Each mass is that of one parabolic band with as many electrons and the same conductivity or Seebeck coefficient.", "The values without an axis are for grains of all orientations side by side. In so low a symmetry the axes are the conductivity's principal ones, which are found anew at each doping and temperature.", "While one sign of carrier conducts, the coefficient depends on how the relaxation time changes with energy, and not on its length. The second set of values has scattering in proportion to the density of states, which in doped crystals missed measurements by more, nearly always falling short, and sometimes had the wrong sign.", "The highest power factor is sought among the dopings of 10¹⁷ to 10²¹ per cm³ that give the coefficient the carriers' own sign, and leave the Fermi level within 0.5 eV of the gap.", "Doping only moves the Fermi level in the static crystal's bands, which is crude at 10²¹ per cm³. Phonon drag and polarons are left out, and whether the crystal can be so doped or so heated isn't calculated.", "The remaining notes are on the crystal's structure and ground state.", "The gap in r²SCAN is typically 20 to 30% too narrow, by our tests."], "values": {"net_doping_per_cm3": [1e+18, 1e+19, 1e+20, 1e+21], "seebeck_coefficient_microvolt_per_K": {"300 K": [-384, -196, -60, null], "600 K": [-475, -280, -111, null], "900 K": [-528, -332, -151, null]}, "seebeck_coefficient_with_scattering_by_density_of_states_microvolt_per_K": {"300 K": [-338, -155, -38, null], "600 K": [-427, -234, -76, null], "900 K": [-479, -283, -109, null]}, "seebeck_coefficient_by_axis_microvolt_per_K": {"best conducting": {"300 K": [-384, -196, -60, null], "600 K": [-475, -280, -110, null], "900 K": [-529, -332, -152, null]}, "second": {"300 K": [-384, -196, -60, null], "600 K": [-475, -280, -111, null], "900 K": [-529, -332, -151, null]}, "third": {"300 K": [-384, null, -60, null], "600 K": [-475, -280, -111, null], "900 K": [-528, -332, -151, null]}}, "conductivity_over_relaxation_time_1e18_per_ohm_m_s": {"300 K": [0.065, 0.64, 6.1, null], "600 K": [0.063, 0.63, 6.0, null], "900 K": [0.061, 0.61, 5.9, null]}, "conductivity_over_relaxation_time_by_axis_1e18_per_ohm_m_s": {"best conducting": {"300 K": [0.068, 0.67, 6.4, null], "600 K": [0.066, 0.66, 6.3, null], "900 K": [0.064, 0.64, 6.2, null]}, "second": {"300 K": [0.064, 0.63, 6.1, null], "600 K": [0.062, 0.62, 6.0, null], "900 K": [0.061, 0.6, 5.9, null]}, "third": {"300 K": [0.062, null, 5.9, null], "600 K": [0.061, 0.6, 5.8, null], "900 K": [0.059, 0.59, 5.7, null]}}, "fermi_level_above_the_conduction_band_bottom_eV": {"300 K": [-0.05, 0.02, 0.17, null], "600 K": [-0.16, -0.03, 0.16, null], "900 K": [-0.28, -0.1, 0.14, null]}, "conductivity_mass_in_electron_masses": {"300 K": [0.44, 0.44, 0.46, null], "600 K": [0.45, 0.45, 0.47, null], "900 K": [0.46, 0.46, 0.48, null]}, "seebeck_mass_in_electron_masses": {"300 K": [0.43, 0.43, 0.44, null], "600 K": [0.43, 0.43, 0.44, null], "900 K": [0.44, 0.44, 0.44, null]}, "highest_power_factor_over_relaxation_time_1e10_W_per_m_K2_s": {"300 K": 2.7, "600 K": 7.5, "900 K": 14}, "doping_at_that_power_factor_per_cm3": {"300 K": 2e+19, "600 K": 7e+19, "900 K": 1e+20}, "seebeck_coefficient_at_that_power_factor_microvolt_per_K": {"300 K": -133, "600 K": -135, "900 K": -133}, "gap_of_these_bands_eV": 4.84}, "structure": {"cell": {"a": 6.755, "b": 9.21, "c": 11.32, "beta": 125.57}, "sites": [["Rb", "4e", 0.1089, 0.2226, 0.2239], ["Rb", "4e", 0.293, 0.5257, 0.0458], ["Rb", "4e", 0.4801, 0.1477, 0.0915], ["Si", "4e", 0.1666, 0.6316, 0.6234], ["O", "2a", 0, 0, 0], ["O", "4e", 0.0039, 0.2234, 0.4346], ["O", "4e", 0.2296, 0.5779, 0.7789], ["O", "4e", 0.4116, 0.6555, 0.6288]], "relaxed_in": "r²SCAN", "starting_structure": "a measured one from the Crystallography Open Database"}, "ground_state": {"method": "r²SCAN", "program": "dft", "energy_above_hull_meV_per_atom": 0, "magnetic_order": "none"}, "notes_on_the_results": {"notes": ["The bands are r²SCAN's, corrected by a fit to HSE06's own levels at 35 k-points. Near the edges the fit misses a point that is left out of it by about 2 meV, on average.", "The bands have a gap of 4.84 eV, against a gap of 3.89 eV in r²SCAN with spin–orbit coupling.", "Within 0.3 eV of their bottom, the conduction bands have minima at Γ (one valley).", "The sums count the calculated bands' states within 1.2 eV of the band edges, with BoltzTraP2's limit on the Fermi function's argument (fd._FD_XMAX) set to 60. For the second set, our script finds the mean squared velocity at each energy in bins of 0.005 meV, on up to eight randomly shifted k-meshes.", "BoltzTraP2 interpolated the bands from 359 k-points that symmetry leaves distinct, and misses further points near the edges by about 1 meV. The crystal's lattice planes lie up to 9.2 Å apart, so each k-point near a band edge was put on a line of 12 across the zone, at right angles to those planes. As a check, the sums were repeated with lines of half as many, and with a Fourier series that is smoother from one line to the next, each time with other random shifts. That changes the given tables of Seebeck coefficients and conductivities by 5% or less, with a coefficient's size taken as at least 86 μV/K and at most 500. Any that it changes by over 5%, or doesn't give, is null, as is an axis's coefficient wherever its conductivity is. So is any mass or power factor that rests on one, or itself changes by over 10%, or whose best doping isn't settled.", "A Seebeck coefficient is also null where the Fermi level would lie over 0.5 eV beyond the gap, which wasn't calculated."]}, "run_times": {"this_property": ["r²SCAN+SOC single point with band energies, 4 runs (30 atoms, 16 k-points): from 30 s (bands at 5 k-points) to 3.2 min (bands at 74 k-points) on 16 vCPUs (Intel Xeon), summing to 6.0 min.", "Gaussian-process model of a hybrid's correction to the bands, 3 runs: 2 s each on 4 vCPUs (AMD EPYC), summing to 6 s.", "HSE06+SOC single point with band energies, 4 runs (30 atoms, 8 k-points, light settings): from 52 s (bands at 6 k-points) to 3.7 min (bands at 9 k-points) on 32 vCPUs, summing to 9.2 min.", "r²SCAN+SOC single point with band energies, 4 runs (30 atoms, 16 k-points): from 2.0 min to 3.9 min (both of those: bands at 62 k-points) on 16 vCPUs (Intel Xeon), summing to 12 min.", "BoltzTraP2, band interpolation and Boltzmann transport, 3 runs (30 atoms, 16 bands): from 12 s (359 irreducible k-points) to 13 s (259 irreducible k-points) on 4 vCPUs (AMD EPYC), summing to 38 s.", "BoltzTraP2, band interpolation and search for valleys (30 atoms, 16 bands, 118 irreducible k-points): 3 s on 4 vCPUs (AMD EPYC).", "Together these used 9.7 vCPU-hours."]}}